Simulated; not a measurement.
{"step": "H in the O vacancy → the vacancy + H on a nearby anion, in a cell of charge +1", "site": "a vacancy of O", "place": "1.2 Å into the amorphous HfO₂ from interface 1, amorphous HfO₂ under amorphous SiO₂", "stack": "amorphous HfO₂ on amorphous SiO₂", "series": ["the reactions of one O vacancy (at O222, a vacancy of O) in a stack of amorphous HfO₂ on amorphous SiO₂, by the reagent", "the step H in the O vacancy → the vacancy + H on a nearby anion, in a cell of charge +1, at the O vacancy of amorphous HfO₂ in a stack of amorphous HfO₂ on amorphous SiO₂, by its depth at interface 1, amorphous HfO₂ under amorphous SiO₂", "H in the O vacancy → the vacancy + H on a nearby anion, in a cell of charge +1, at the vacancy that O222 leaves in a stack of amorphous HfO₂ on amorphous SiO₂, and in stacks of the same bonding, by the share of Zr among Hf and Zr"], "model": "The clean cell has 225 atoms and is 11.0 × 11.0 Å in the plane. It repeats 12 Å of amorphous HfO₂ and 12 Å of amorphous SiO₂, with no vacuum. The periodic stack has 12 Å of amorphous HfO₂ and 12 Å of amorphous SiO₂, with two abrupt interfaces and no hydrogen. Both glasses were melted and quenched together, with walls to keep their cations from mixing, on the learned potential NEP89, and then annealed on the learned potential PET-MAD, while a restraint kept the layers from polarising along the normal. This one was chosen from 12 that r²SCAN relaxed, by their energies, gaps, built-in fields and odd coordinations. r²SCAN aged it by keeping whichever of 441 local disturbances lowered it, and relaxed its atoms and its period at a fixed area. It is one model of many possible local structures.", "method": "Plane-wave PAW DFT in our DFT code, with waves that fade out about a cutoff of 510 eV and end at 561, the one k-point (¼, ¼, ¼) and 0.01 eV of Gaussian smearing. A model of springs sketched routes for this step, with its possible partners and the sides from which they meet. A learned potential followed those, and proposed 4 routes. The meta-GGA r²SCAN took a single point at each one's top, and relaxed the ends of each, with all atoms free in a fixed lattice. It ran a climbing-image nudged elastic band of five inner images on 2 of them, and the one with about the lowest top is given, with a preference for the named bonds and for low ends. The screened hybrid HSE06 then relaxed that route's ends and band again. The values in the double range-separated hybrid HISS are single points on HSE06's structures. A charge's periodic images are removed by this study's own solution of Komsa and Pasquarello's model for layered dielectrics. A band edge is the bulk's in the same functional, lined up by the potential in its layer. Every functional's start, top and end were solved with a search for lower electronic states. This is one step at one site of one model, and another mechanism can be lower. The energies have no vibrations, tunnelling or temperature.", "known_errors": "Against 10 measured activation energies of H₂'s reaction with dangling bonds and of the H's loss, with zero-point terms, HSE06 was 0.35 eV off on average (16% of their size). That missed our marks, but beat predicting no change between like cases. The others' mean misses were: HISS 0.36 eV (17%), r²SCAN 0.39 eV (18%). At the Si and Ge of a channel, its barriers counted from H₂ in the gas were on average 0.33 eV too low (21%), and its energies to free an H atom 0.48 eV too high (18%). Some of the measured barriers count from H₂ dissolved in the oxide, which could move that first error by 0.1 eV (6%) either way. Those are all in Si, SiGe, SiC or SiO₂, and no other material's, passivant's or step's energy was checked. In 162 cases drawn at random, a wider search from another seed found a top over 0.1 eV lower in r²SCAN for 11, by up to 1.05 eV (65% of its barrier). In 124 cases, VASP's r²SCAN barrier on the same structures differed by 0.01 eV on average (0.9%).", "notes": ["In r²SCAN another route's end, with the products placed otherwise, lies 0.20 eV under this one's, so the barrier from there is that much higher."], "conventions": "The reaction energy is the end's less the start's. Each is this route's own local minimum, with the reactants or the products side by side, and their lowest form can lie well under it. Atoms keep their numbers in the clean stack, but for added ones and the site's own H, which follow those, and z runs across the layers. Each near atom is given in one periodic image, so a bond may cross the cell's edge. An IAO charge is an atom's charge in our DFT code's intrinsic atomic orbitals. This thin cell's gap is wider than the bulk's, so it can hold a carrier on atoms that it would leave in a thick layer.", "bonds_in_HSE06": {"broken": ["Hf20–H226", "Hf24–H226"], "formed": ["O50–H226"]}, "barrier_eV": {"HSE06": 2.98, "HISS": 3.18, "r²SCAN": 3.05}, "reverse_barrier_eV": {"HSE06": 0.17, "HISS": 0.22, "r²SCAN": 0.15}, "reaction_energy_eV": {"HSE06": 2.8, "HISS": 2.96, "r²SCAN": 2.9}, "agreement_of_the_functionals": {"spread_of_the_barrier": "0.20 eV, or 7% of HSE06's barrier", "all_give_the_reaction_energy_one_sign": true}, "paths": {"HSE06": {"distance_along_it_angstrom": [0.0, 0.65, 1.3, 2.01, 2.64, 3.38, 4.13], "uncorrected_energy_eV": [0.0, 0.01, 0.19, 1.86, 2.98, 2.82, 2.8], "lengths_angstrom": {"Hf20–H226": [2.23, 2.25, 2.25, 2.16, 2.26, 2.59, 2.71], "Hf24–H226": [2.02, 2.02, 2.09, 2.69, 3.21, 3.84, 4.02], "Hf40–H226": [2.17, 2.16, 2.19, 2.1, 2.22, 2.44, 2.44], "O50–H226": [2.25, 2.25, 2.18, 1.6, 1.03, 0.97, 0.98]}}, "r²SCAN": {"distance_along_it_angstrom": [0.0, 0.58, 1.14, 1.69, 2.25, 2.71, 3.19], "uncorrected_energy_eV": [0.0, 0.04, 0.61, 2.27, 3.05, 2.96, 2.9], "lengths_angstrom": {"Hf20–H226": [2.23, 2.25, 2.19, 2.15, 2.28, 2.48, 2.7], "Hf24–H226": [2.02, 2.02, 2.33, 2.8, 3.28, 3.67, 4.02], "Hf40–H226": [2.16, 2.17, 2.13, 2.1, 2.23, 2.39, 2.44], "O50–H226": [2.26, 2.24, 2.01, 1.49, 1.03, 0.98, 0.98]}}}, "hydrogen's_vibrations_in_r²SCAN": {"moving_atoms_with_all_others_held": ["H226"], "harmonic_modes_per_cm": {"start": [683, 999, 1533], "top": ["469i", 1308, 2456], "end": [608, 968, 3445]}, "zero_point_energy_to_add_eV": {"barrier": {"H": 0.034, "D": 0.024}, "reverse_barrier": {"H": -0.078, "D": -0.055}, "reaction_energy": {"H": 0.112, "D": 0.079}}}, "rates": {"about": "Estimates as (kT/h) exp(−barrier/kT), with any zero-point term above, and with no entropy or tunnelling. They are for atoms that already lie as at that end, so the supply of a reactant isn't in them. A barrier under 0.15 eV has none, nor has a path with no top between its ends, or an end that is held or that lies over a dip. The isotope ratio is from the harmonic partition functions of the modes above. An error of 0.1 eV is a factor of 18 at 125 °C, and of 6 at 400 °C.", "forward at 125 °C": {"log10_per_second": {"HSE06": -25.2, "HISS": -27.8, "r²SCAN": -26.1}, "spread_in_decades": 2.6, "rate_over_that_with_D_for_every_moving_H": 0.9}, "forward at 400 °C": {"log10_per_second": {"HSE06": -9.4, "HISS": -10.9, "r²SCAN": -9.9}, "spread_in_decades": 1.5, "rate_over_that_with_D_for_every_moving_H": 1.1}}, "electrons_in_HSE06": {"gap of amorphous HfO₂, eV": 5.55, "start": {"iao_charges": {"H226": -0.33, "Hf24": 1.56, "Hf40": 1.65, "Hf20": 1.53, "O50": -0.79}, "localised orbitals over the valence edge of amorphous HfO₂": [{"eV": 5.43, "spin": "both", "filling": 0.0, "largest_shares": {"Hf24": 0.1, "Hf20": 0.1, "H226": 0.09, "Hf40": 0.06}}]}, "top": {"iao_charges": {"H226": 0.26, "Hf24": 1.4, "Hf40": 1.46, "Hf20": 1.33, "O50": -0.8}, "localised orbitals over the valence edge of amorphous HfO₂": [{"eV": 2.76, "spin": "both", "filling": 1.0, "largest_shares": {"H226": 0.25, "Hf24": 0.19, "Hf40": 0.13, "Hf20": 0.11}}, {"eV": 5.24, "spin": "both", "filling": 0.0, "largest_shares": {"Hf24": 0.15, "Hf20": 0.14, "Hf40": 0.14, "H226": 0.06}}]}, "end": {"iao_charges": {"H226": 0.4, "Hf24": 1.38, "Hf40": 1.42, "Hf20": 1.3, "O50": -0.76}, "localised orbitals over the valence edge of amorphous HfO₂": [{"eV": 2.88, "spin": "both", "filling": 1.0, "largest_shares": {"Hf24": 0.24, "Hf40": 0.2, "Hf20": 0.18, "O50": 0.06}}, {"eV": 5.5, "spin": "both", "filling": 0.0, "largest_shares": {"Hf24": 0.1, "Hf6": 0.07, "Hf20": 0.06, "Hf40": 0.06}}]}}, "ends_in_HSE06": {"start": [{"atom": "H226", "bonds_angstrom": {"Hf24": 2.021, "Hf40": 2.168, "Hf20": 2.233}, "bond_angles_degrees": [105.4, 114.0, 138.0]}, {"atom": "Hf24", "bonds_angstrom": {"O72": 1.945, "H226": 2.021, "O162": 2.057, "O191": 2.064, "O80": 2.081, "O195": 2.205}}, {"atom": "Hf40", "bonds_angstrom": {"O46": 1.968, "O50": 2.06, "O198": 2.065, "H226": 2.168, "O114": 2.204, "O207": 2.248}}, {"atom": "Hf20", "bonds_angstrom": {"O106": 2.094, "O91": 2.098, "O195": 2.103, "O109": 2.141, "O69": 2.169, "O50": 2.225, "H226": 2.233}}, {"atom": "O50", "bonds_angstrom": {"Hf40": 2.06, "Hf34": 2.071, "Hf20": 2.225}, "bond_angles_degrees": [102.1, 118.8, 137.9]}], "end": [{"atom": "H226", "bonds_angstrom": {"O50": 0.975}}, {"atom": "Hf24", "bonds_angstrom": {"O72": 1.951, "O162": 2.058, "O80": 2.095, "O191": 2.154, "O195": 2.26}}, {"atom": "Hf40", "bonds_angstrom": {"O46": 1.982, "O207": 2.12, "O198": 2.127, "O114": 2.203, "O50": 2.255}}, {"atom": "Hf20", "bonds_angstrom": {"O195": 2.071, "O106": 2.093, "O91": 2.096, "O109": 2.129, "O69": 2.287, "O50": 2.362}}, {"atom": "O50", "bonds_angstrom": {"H226": 0.975, "Hf34": 2.174, "Hf40": 2.255, "Hf20": 2.362}, "bond_angles_degrees": [89.0, 100.0, 100.9, 101.1, 110.4, 144.9]}]}, "near_atoms_in_HSE06_angstrom": {"start": {"H226": [-0.51, -1.41, 0.08], "O50": [-0.53, 0.63, -0.87], "Hf40": [-1.94, 0.15, 0.55], "Hf20": [0.71, -1.0, -1.74], "O91": [2.45, -0.38, -0.75], "O46": [-0.96, 0.88, 2.09], "Hf34": [0.42, 2.33, -1.57], "Hf24": [-0.24, -3.37, 0.47], "O69": [1.39, 0.75, -2.84], "O195": [1.44, -2.73, -0.8], "O109": [-1.02, -1.3, -2.96], "O114": [-3.01, -1.39, -0.61], "O180": [0.66, 3.34, 0.37], "O198": [-3.33, 1.34, -0.41], "Si125": [-0.12, 1.04, 3.46], "O193": [2.45, 2.61, -1.12], "O162": [-2.02, -3.0, 1.43], "O98": [-1.28, 3.45, -1.21], "O72": [0.98, -3.41, 1.98], "O86": [-1.23, 1.99, -3.37], "O80": [-1.12, -3.7, -1.39], "Hf8": [3.36, 1.06, -1.96], "Hf10": [3.54, -2.08, -0.33], "O207": [-3.44, -0.58, 2.06], "O106": [1.47, -2.13, -3.33], "Hf14": [-2.81, 2.48, -2.17], "O64": [-3.2, 0.56, -2.88], "Hf36": [-4.16, -2.34, 0.98]}, "top, those over 0.1 Å from the start": {"H226": [0.0, 0.0, 0.0], "O50": [-0.42, 0.68, -0.65], "Hf40": [-2.09, 0.14, 0.75], "Hf20": [0.77, -1.07, -1.84], "O46": [-1.04, 0.94, 2.21], "Hf24": [-0.27, -3.17, 0.47], "O195": [1.54, -2.77, -0.91], "O72": [1.01, -3.31, 1.93], "O86": [-1.14, 1.95, -3.28], "O207": [-3.51, -0.57, 2.14], "O106": [1.49, -2.15, -3.43]}, "end, those over 0.1 Å from the start": {"H226": [0.26, 0.76, 0.22], "O50": [-0.3, 0.73, -0.58], "Hf40": [-2.02, -0.01, 0.68], "Hf34": [0.49, 2.42, -1.69], "Hf24": [-0.28, -3.22, 0.47], "O86": [-1.14, 1.95, -3.27]}}, "other_routes_in_r²SCAN": ["Its end relaxed to the start's bonds, or most of the way.", "Its top lies 0.08 eV over the given one's."], "run_times": ["r²SCAN relaxation in our DFT code (225 atoms): 109 s on 16 vCPUs (AMD EPYC).", "r²SCAN single point with a search for lower states in our DFT code, 4 runs (225 atoms): 203 to 535 s each on 16 vCPUs (AMD EPYC).", "sketches of the reaction's routes from a model of springs: 2 s on 2 vCPUs (AMD EPYC).", "searches for saddles and their ends with a learned potential, and not DFT (225 atoms): 36 s on one shared H100.", "r²SCAN single point in our DFT code, 4 runs (225 atoms): 42 to 58 s each on 16 vCPUs (AMD EPYC).", "r²SCAN relaxation of a reaction's end in our DFT code, 8 runs (225 atoms): 86 to 318 s each on 16 vCPUs (AMD EPYC).", "r²SCAN elastic band in our DFT code, 2 runs (225 atoms): 678 to 736 s each on 16 vCPUs (AMD EPYC).", "HSE06 relaxation in our DFT code (225 atoms): 633 s on 16 vCPUs (AMD EPYC).", "HSE06 single point with a search for lower states in our DFT code (225 atoms): 48 s on one H200.", "HSE06 relaxation of a reaction's end in our DFT code, 2 runs (225 atoms): 405 to 725 s each on 16 vCPUs (AMD EPYC).", "HSE06 elastic band in our DFT code (225 atoms): 98 s on one H200.", "HSE06 single point with a search for lower states in our DFT code, 3 runs (225 atoms): 932 to 1,399 s each on 32 vCPUs (AMD EPYC).", "HISS single point with a search for lower states in our DFT code, 3 runs (225 atoms): 1,049 to 1,324 s each on 32 vCPUs (AMD EPYC).", "HISS single point with a search for lower states in our DFT code (225 atoms): 75 s on one H200.", "r²SCAN displacements of hydrogen in our DFT code, 3 runs (225 atoms): 144 to 167 s each on 16 vCPUs (AMD EPYC)."]}